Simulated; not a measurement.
{"formula": "LaYO2(O2)", "space_group": "Cm", "property": "electronic permittivity and Born charges", "method": {"name": "HSE06 perturbation theory, with the ions held, on the structure from r²SCAN", "program": "dft", "known_error": "In our tests of HSE06 on 19 crystals without moments, the electronic permittivity was typically 2% from the measured one, and at worst 35% too low."}, "notes": ["The indices and the reflectance, at normal incidence, hold well below the gap and above the vibrations, and the polarisability is by Clausius and Mossotti's relation. A single permittivity is a mean over directions, and the single index and the reflectance follow from the mean electronic permittivity. The principal indices are listed lowest first, and the birefringence is their spread.", "Tensors have x along a and y in the plane of a and b, and a Born tensor is that of the atom at its site's listed position, with a row for each direction of the field. An element's sites are numbered in the structure's order.", "The structure's stability wasn't tested in HSE06.", "The remaining notes are on the crystal's structure and ground state.", "The gap in r²SCAN is typically 20 to 30% too narrow, by our tests."], "structure": {"cell": {"a": 6.66, "b": 3.981, "c": 6.462, "beta": 98.01}, "sites": [["La", "2a", 0, 0, 0], ["Y", "2a", 0.398, 0, 0.4614], ["O", "2a", 0.0522, 0, 0.387], ["O", "2a", 0.3546, 0, 0.1062], ["O", "2a", 0.624, 0, 0.7869], ["O", "2a", 0.7826, 0, 0.6462]], "relaxed_in": "r²SCAN", "starting_structure": "a calculated one from the Alexandria database"}, "values": {"electronic_permittivity": 3.77, "refractive_index": 1.94, "principal_refractive_indices": [1.905, 1.916, 2.001], "birefringence": 0.097, "reflectance_below_the_gap": 0.102, "electronic_polarisability_Å3_per_formula_unit": 9.72, "electronic_permittivity_tensor": [[3.9, 0, -0.16], [0, 3.63, 0], [-0.16, 0, 3.78]], "born_charges_e": [{"site": "La", "mean": 4.05, "tensor": [[4.05, 0, 0.1], [0, 4.07, 0], [0.2, 0, 4.04]]}, {"site": "Y", "mean": 3.73, "tensor": [[3.75, 0, 0.19], [0, 3.76, 0], [0.19, 0, 3.69]]}, {"site": "O1", "mean": -2.43, "tensor": [[-2.52, 0, 0.1], [0, -2.43, 0], [0.06, 0, -2.35]]}, {"site": "O2", "mean": -2.59, "tensor": [[-2.68, 0, 0.09], [0, -2.8, 0], [0.03, 0, -2.3]]}, {"site": "O3", "mean": -1.5, "tensor": [[-1.58, 0, -0.04], [0, -1.27, 0], [-0.08, 0, -1.65]]}, {"site": "O4", "mean": -1.26, "tensor": [[-1.03, 0, -0.44], [0, -1.32, 0], [-0.39, 0, -1.42]]}]}, "ground_state": {"method": "r²SCAN", "program": "dft", "energy_above_hull_meV_per_atom": 28, "magnetic_order": "none"}, "run_times": {"this_property": ["HSE06 single point (6 atoms, 30 k-points): 7 s on 16 vCPUs (AMD EPYC).", "HSE06 DFPT permittivity and Born charges with their ground state, 2 runs (6 atoms): 2.0 min (30 k-points) and 2.8 min (108 k-points) on 16 vCPUs (AMD EPYC).", "Together these used 77 vCPU-minutes."]}}